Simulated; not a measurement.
{"formula": "PdCu2Ag", "space_group": "P4/mmm", "property": "electric field gradients and quadrupole couplings", "method": {"name": "r²SCAN", "program": "our DFT code", "known_error": "In our tests on 74 crystals, 83 quadrupole couplings of various elements lay typically 10% from the measured ones, and within 25% four times in five, though small ones can be far off."}, "notes": ["The gradients are for atoms at rest. Vzz is the tensor's principal value of largest size. A coupling is the size of eQVzz/h, for the isotope's tabulated quadrupole moment Q (Stone, IAEA, INDC(NDS)-0833, 2021).", "The gradient at Pd is what is left of large parts that cancel. In our repeats of gradients over 0.3 × 10²¹ V/m² that passed our other checks, our DFT code's and VASP's sizes differed by over a quarter at 3 of 36 sites of Pd and 12 of 55 of Pt."], "caution": "Some of these results are doubtful; see the notes after them.", "values": {"sites": {"Pd": {"Vzz_1e21_V_per_m2": 0.77, "asymmetry": 0.0, "isotope": "105Pd", "quadrupole_coupling_size_MHz": 12.4, "highest_NQR_line_MHz": 3.71}, "Cu": {"Vzz_1e21_V_per_m2": 2.07, "asymmetry": 0.22, "Vzz_axis": "at right angles to c", "isotope": "63Cu", "quadrupole_coupling_size_MHz": 11.0, "highest_NQR_line_MHz": 5.56}, "Ag": {"Vzz_1e21_V_per_m2": 4.78, "asymmetry": 0.0}}}, "structure": {"cell": {"a": 3.966, "c": 3.501}, "sites": [["Pd", "1a", 0, 0, 0], ["Cu", "2e", 0, 0.5, 0.5], ["Ag", "1c", 0.5, 0.5, 0]], "relaxed_in": "r²SCAN", "starting_structure": "a calculated one from the Alexandria database"}, "ground_state": {"method": "r²SCAN", "program": "our DFT code", "energy_above_hull_meV_per_atom": 59, "magnetic_order": "none"}, "notes_on_the_results": {"notes": ["By Löwdin's projections, Cu's d orbitals hold 9.82 electrons, and dxy + dx²−y² − (dxz + dyz)/2 − dz² is 0.00, with z along the axis of Vzz. These counts move charge from anions to cations, so they compare only between sites with like neighbours, and to about 0.03 electron. A positive imbalance makes Vzz more positive, but uneven p orbitals, which aren't counted, often outweigh it.", "At Pd and Ag, a coarser mesh of k-points may change the gradient by up to a quarter, or by 0.04 × 10²¹ V/m² where it is small."]}, "run_times": {"this_property": ["Our DFT code, r²SCAN single point with electric field gradients (4 atoms, 17,600 k-points): 10 s on 16 vCPUs (AMD EPYC).", "Our DFT code, r²SCAN single point with electric field gradients (4 atoms, 7,168 k-points): 46 s on 4 vCPUs (Intel Xeon).", "Our DFT code, r²SCAN single point (4 atoms, 3,744 k-points): 39 s on 4 vCPUs (Intel Xeon).", "Together these used 8.3 vCPU-minutes."]}}